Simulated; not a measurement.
{"formula": "FeV2O4", "space_group": "I4_1/a", "property": "the elastic constants, and the bulk, shear and Young's moduli", "method": {"name": "small strains, starting from the crystal as relaxed in r²SCAN+U (U = 2.5 eV on Fe and 1 eV on V)", "program": "our DFT code", "run_in": "r²SCAN+U", "as_run": ["Our DFT code strained the relaxed crystal, in r²SCAN+U."], "in_general": "The cell is strained slightly along each independent direction, its atoms are relaxed, and the elastic constants are read from the stresses, in the ground state's own method and magnetic order. The moduli are Hill's means for a dense polycrystal at 0 K. They say how a perfect crystal gives at first, and nothing of when it yields or breaks. Our DFT code, VASP or ABINIT gives the forces and stresses, and our own scripts fit the constants to them. Outside our DFT code they also relax the atoms, and they correct VASP's stress for its cutoff."}, "notes": ["Our DFT code strained the relaxed crystal, in r²SCAN+U."], "structure": {"origin_choice": 2, "cell": {"a": 5.997, "c": 8.474}, "sites": [["Fe", "4a", 0, 0.25, 0.125], ["V", "8d", 0, 0, 0.5], ["O", "16f", 0.0079, 0.0209, 0.7363]], "relaxed_in": "r²SCAN+U (U = 2.5 eV on Fe and 1 eV on V)", "starting_structure": "a measured one from the Crystallography Open Database"}, "values": {"bulk_modulus_in_GPa": 183, "shear_modulus_in_GPa": 57, "Young's_modulus_in_GPa": 155}, "notes_on_the_results": {"notes": ["Elastic constants in GPa (atoms relaxed under strains of about 1%, x along a and y in the plane of a and b, averaged over magnetic domains): C₁₁ = 273, C₁₂ = 119, C₁₃ = 154, C₃₃ = 251, C₄₄ = 72.1, C₆₆ = 32.5, C₁₆ = −1.6.", "A polycrystal, by Hill's mean: bulk modulus 183 GPa, shear modulus 57.0 GPa, Young's modulus 155 GPa, Poisson's ratio 0.36."]}, "run_times": {"this_calculation": ["Our DFT code, r²SCAN+U relaxation in a fixed cell for the elastic constants, 13 runs (14 atoms, 5×5×5 k-mesh, spin-polarised): from 12 s (1 step) to 73 s (5 steps) on 16 vCPUs, summing to 8.2 min."]}}